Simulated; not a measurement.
{"title": "On bare bixbyite Y₂O₃(111), BF₃ converts the oxide: one Y atom leaves with F ligands, and the rest of the reagent stays", "sort": "conversion", "process": "A model of a step in thermal atomic layer etching. Materials and reagents are varied systematically, so this pair needn't be a known or workable etch.", "surface": "bare bixbyite Y₂O₃(111). The reacting atom is one of the top Y atoms, chosen for its low coordination. It starts with 5 O as neighbours.", "notation": "Each energy is that of its equation's right side less the left, so it's negative where energy is released. What isn't in square brackets is a gas.", "series": [{"series": "On oxides, BF₃ converts the oxide: a metal atom leaves with F ligands, and the rest of the reagent stays", "what_changes": "the surface", "here": "bare bixbyite Y₂O₃(111)"}, {"series": "On the (111) face of a bixbyite oxide, BF₃ converts the oxide: a metal atom leaves with F ligands, and the rest of the reagent stays", "what_changes": "the compound", "here": "Y₂O₃"}, {"series": "On bare bixbyite Y₂O₃(111), a reagent converts the oxide: one Y atom leaves with F ligands, and the rest of the reagent stays", "what_changes": "the reagent", "here": "BF₃"}], "method": {"slab": "The slab was cut from the bulk crystal, with 3 trilayers, of which the lowest is held. Its back is bare and relaxed. For this record DFT relaxed all but the 40 held atoms of the slab's 120 (Y₄₈O₇₂), in a periodic cell of 14.97 by 14.97 Å at 120° (1.94 nm²) that is 27.5 Å high.", "dft": "Plane-wave PAW DFT in our DFT code, with a cutoff of 570 eV (around which the plane waves fade out), the Γ point alone, Gaussian smearing of 0.02 eV and a dipole correction. Each gas is one molecule in a box, at the same cutoff. Structures were converged on r²SCAN+rVV10's own forces, to 0.03 eV/Å unless a doubt says otherwise, by our optimiser, in which a learned potential only chooses the next point. Each energy is then a single point with a search for lower electronic states, magnetic ones included. The values in HSE06-D3(BJ), rev-vdW-DF2, RPBE and ωB97M-V are such single points on r²SCAN+rVV10's structures, and not those methods' own minima or saddles. RPBE has no dispersion term, so can put a state that dispersion binds, as it does a large adsorbed molecule, far too high.", "search": "Each changed surface was searched with the potential PET-MAD-S 1.6, learned from r²SCAN without spin, with D3(BJ) added, in 576 relaxations from random starts, short hot dynamics, ligands placed anew and hops of anions. Only forms in which every ligand is whole and bonded to some metal atom or the new centre, and no other metal atom has moved by over 1.6 Å, were counted. Those counts include a deeper search, from new starts and with more moves of anions, for the surface with 1 B in place of its Y atom. Molecules' shapes and spins were searched with the learned potential OrbMol-v2. DFT relaxed the lowest one or few of each, and its own lowest is given. A lower form may exist."}, "known_errors": ["This sort of step hasn't been checked against measurements on surfaces.", "A search with twice the effort and another seed led DFT to a form of one of the changed surfaces over 0.1 eV lower in 11 of 46 repeated cases (by up to 1.33 eV). Those repeats were made without any deeper search. On halides, slabs with 1.5 to 2.1 times the atoms changed 12 cases' energies by 0.076 eV on average (2.1% of their mean size), and by at most 0.22. VASP, on the same structures and where it found the same total moments, changed 26 cases' energies by 0.035 eV on average (1.3% of their mean size), and by at most 0.18. A finer k-mesh changed 24 cases' energies by 0.007 eV on average (0.2% of their mean size), and by at most 0.08.", "With two or more ligands on the atom, one search alone can miss a far lower form. ", "Molecules and crystals passed our check of the changes between like cases, against measured or tabulated enthalpies, which include the vibrations that these energies lack. r²SCAN+rVV10's mean errors, with their shares of the enthalpies' mean size, were 0.17 eV (5%) for 19 sublimations of halides, 0.10 eV (9%) for 13 gaseous dimers and adducts, 0.31 eV (33%) for 9 gas reactions that each exchange two to four F for Cl (half of it from InF₃ alone) and 0.33 eV (35%) for 4 reactions that form gaseous acetylacetonates. In the first two groups its values mostly lie above the enthalpies. On r²SCAN+rVV10's structures the four shares were 4, 8, 50 and 52% in HSE06-D3(BJ); 11, 10, 39 and 46% in rev-vdW-DF2; 43, 42, 41 and 53% in RPBE; 4, 5, 35 and 24% in ωB97M-V.", "Energies are electronic ones, extrapolated to no smearing, with no zero-point, thermal or entropy terms and no spin–orbit coupling. They hold for this slab and coverage, and the slab's size wasn't varied for this case.", "These are differences between minima. No barrier was calculated, nor any decomposition of the ligands, and each gas is the one written molecule, though some would condense or form larger ones.", "A conversion counts from the free reagent and the bare surface, so it includes the binding of all that stays. The merely adsorbed reagent may lie far lower, so a negative value doesn't show that the oxide is etched."], "values": [{"quantity": "energy of the conversion", "definition": "[the starting surface] + BF₃ → [the surface with 1 B in place of its Y atom] + YF₃", "eV": {"r²SCAN+rVV10": 2.57, "HSE06-D3(BJ)": 2.72, "rev-vdW-DF2": 2.29, "RPBE": 1.76, "ωB97M-V": 2.66}, "agreement": "The 4 methods with dispersion agree on the sign, and span 0.43 eV, or 17% of r²SCAN+rVV10's value. RPBE, without dispersion, has the same sign as r²SCAN+rVV10."}], "notes": ["In the converted surface, 2 of the surface's own O have changed site. That state's energy includes this, on which the methods can differ much."], "states": {"about": "All of these are r²SCAN+rVV10's, unless a key names another method. An atom's number is its place in the cell, and a bonded neighbour is any atom within about 1.3 times the sum of the covalent radii. A slab's gap and edges are those of the whole thin slab at its k-points, surface states and underside included, so they aren't the material's own. Where a molecule has no bound empty level, its LUMO is a state of its box. The dipole is the whole cell's, and is positive where its positive end is on top. Numbers differ from state to state. Positions are those of the reacting atom, its ligands and their bonded neighbours, or of the atoms around a vacancy, with the vacuum along +z.", "each": [{"state": "the starting surface", "formula": "Y₄₈O₇₂", "bonded_neighbours_Å": {"Y106": "O115 2.18, O80 2.20, O111 2.24, O109 2.24, O88 2.40"}, "bonds_that_tie_it_to_the_surface_Å": {"Y106": [2.18, 2.2, 2.24, 2.24, 2.4]}, "bader_charges_e": {"Y106": 2.19}, "gap_eV": {"r²SCAN+rVV10": 3.51, "HSE06-D3(BJ)": 4.38}, "band_edges_from_the_vacuum_eV": {"r²SCAN+rVV10": {"highest_filled": -5.7, "lowest_empty": -2.19}, "HSE06-D3(BJ)": {"highest_filled": -6.37, "lowest_empty": -1.99}}, "dipole_e_Å": 0.0, "positions_Å": "O80 9.28 3.36 11.06; O88 9.46 0.75 12.39; Y106 9.36 3.00 13.22; O109 7.29 2.23 13.59; O111 9.39 5.20 13.59; O115 11.37 2.33 13.72"}, {"state": "BF₃", "formula": "BF₃", "bonded_neighbours_Å": {"B1": "F3 1.31, F2 1.31, F4 1.31"}, "bader_charges_e": {"B1": 2.51, "F4": -0.84}}, {"state": "the surface with 1 B in place of its Y atom", "formula": "Y₄₇BO₇₂", "other_starts_relaxed_by_dft_lie_higher_by_eV": [0.06, 0.12, 0.12], "bonded_neighbours_Å": {"B120": "O111 1.36, O110 1.38, O80 1.40"}, "bonds_that_tie_it_to_the_surface_Å": {"B120": [1.36, 1.38, 1.4]}, "bader_charges_e": {"B120": 2.4}, "gap_eV": {"r²SCAN+rVV10": 3.45, "HSE06-D3(BJ)": 4.3}, "band_edges_from_the_vacuum_eV": {"r²SCAN+rVV10": {"highest_filled": -5.61, "lowest_empty": -2.16}, "HSE06-D3(BJ)": {"highest_filled": -6.26, "lowest_empty": -1.96}}, "dipole_e_Å": 0.01, "positions_Å": "O80 9.40 3.54 11.23; O110 9.56 4.97 13.20; O111 7.58 3.81 12.71; B120 8.90 4.04 12.45"}, {"state": "YF₃", "formula": "YF₃", "bonded_neighbours_Å": {"Y1": "F2 1.99, F4 1.99, F3 1.99"}, "bader_charges_e": {"Y1": 2.32, "F2": -0.77, "F3": -0.77, "F4": -0.77}, "homo_lumo_gap_eV": {"r²SCAN+rVV10": 6.48, "HSE06-D3(BJ)": 7.48}, "positions_Å": "Y1 8.18 7.80 8.45; F2 8.67 7.31 6.58; F3 6.82 6.74 9.44; F4 9.17 9.27 9.38"}]}, "run_times": ["r²SCAN+rVV10 relaxation in our DFT code, with the learned potential PET-MAD choosing the steps, 5 runs (120 atoms): 65 to 148 s each on 16 vCPUs (AMD EPYC, Intel Xeon).", "r²SCAN+rVV10 single point in our DFT code, with a search for lower electronic states, 5 runs (120 atoms): 198 to 595 s each on 16 vCPUs (AMD EPYC, Intel Xeon).", "search for low forms with the learned potential PET-MAD and D3(BJ), 4 runs (120 to 122 atoms): 1,667 to 5,204 s each on 16 vCPUs (AMD EPYC).", "search for low forms with the learned potential PET-MAD and D3(BJ) (120 atoms): 2,345 s on 32 vCPUs (AMD EPYC).", "rev-vdW-DF2 single point in our DFT code, with a search for lower electronic states, 2 runs (120 atoms): 75 to 151 s each on 16 vCPUs (AMD EPYC, Intel Xeon).", "RPBE single point in our DFT code, with a search for lower electronic states, 2 runs (120 atoms): 60 to 64 s each on 16 vCPUs (AMD EPYC).", "HSE06-D3(BJ) single point in our DFT code, with a search for lower electronic states (120 atoms): 18 s on one H200.", "ωB97M-V single point in our DFT code, with a search for lower electronic states (120 atoms): 44 s on one H200.", "search for a molecule's low forms with the learned potential OrbMol-v2, 2 runs (4 atoms): 13 to 14 s each on 8 vCPUs (AMD EPYC, Intel Xeon).", "r²SCAN+rVV10 relaxation of a molecule in our DFT code, with the learned potential OrbMol-v2 choosing the steps, 2 runs (4 atoms): 15 to 16 s each on 16 vCPUs (AMD EPYC).", "r²SCAN+rVV10 single point of a molecule in our DFT code, with a search for lower electronic states, 2 runs (4 atoms): 28 to 41 s each on 8 vCPUs (AMD EPYC).", "rev-vdW-DF2 single point of a molecule in our DFT code, with a search for lower electronic states, 2 runs (4 atoms): 20 s each on 8 vCPUs (AMD EPYC).", "RPBE single point of a molecule in our DFT code, with a search for lower electronic states, 2 runs (4 atoms): 10 to 12 s each on 8 vCPUs (AMD EPYC).", "HSE06-D3(BJ) single point of a molecule in our DFT code, with a search for lower electronic states, 2 runs (4 atoms): 23 to 25 s each on 8 vCPUs (AMD EPYC).", "ωB97M-V single point of a molecule in our DFT code, with a search for lower electronic states, 2 runs (4 atoms): 79 to 103 s each on 8 vCPUs (AMD EPYC).", "HSE06-D3(BJ) single point in our DFT code, with a search for lower electronic states (120 atoms): 955 s on 16 vCPUs (Intel Xeon).", "ωB97M-V single point in our DFT code, with a search for lower electronic states (120 atoms): 2,458 s on 16 vCPUs (AMD EPYC)."]}